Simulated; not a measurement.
{"formula": "HgCdTe2", "space_group": "R3m", "property": "spin–orbit splittings at the band edges", "method": {"name": "r²SCAN with spin–orbit coupling", "program": "dft", "known_error": "In our tests on 11 semiconductors with no atom heavier than tellurium, r²SCAN's split-off energies were typically 5% under the measured ones (in Carrier and Wei, arXiv:cond-mat/0403409), while its gaps are usually too narrow, and its spin splittings have had only one test against measurement (Sakano et al., arXiv:1205.3005)."}, "notes": ["The bands, and so the gap, were made self-consistent with spin–orbit coupling, with no atom moved.", "The remaining notes are on the crystal's structure and ground state.", "With spin–orbit coupling a gap in r²SCAN+rVV10 is usually too narrow, so it needn't be nearer the real one than the gap without."], "caution": "The crystal's structure or ground state is in some doubt; see the notes after the results.", "values": {"r²SCAN_gap_without_the_coupling_eV": 0.2, "r²SCAN_gap_with_the_coupling_eV": 0.0}, "structure": {"cell": {"a": 4.615, "c": 22.559}, "sites": [["Hg", "3a", 0, 0, 0], ["Cd", "3a", 0, 0, 0.4996], ["Te", "3a", 0, 0, 0.1254], ["Te", "3a", 0, 0, 0.6249]], "relaxed_in": "r²SCAN+rVV10", "starting_structure": "a calculated one from the Materials Project"}, "ground_state": {"method": "r²SCAN+rVV10", "program": "dft", "energy_above_hull_meV_per_atom": 4, "magnetic_order": "none"}, "notes_on_the_results": {"notes": ["With the coupling any gap is under 0.05 eV in this functional, so there are no band edges to tell of.", "HSE06 with the coupling keeps a gap, of 0.29 eV.", "The remaining notes are on the crystal's structure and ground state.", "In r²SCAN+rVV10, a gap as narrow as this crystal's is often half the real one, or less."]}, "run_times": {"this_property": ["r²SCAN single point, 2 runs (4 atoms): 5 s (64 k-points) and 6 s (256 k-points) on 4 vCPUs (AMD EPYC).", "r²SCAN single point with band energies, 3 runs (4 atoms, 196 k-points): from 14 s (bands at 3 k-points) to 35 s (bands at 98 k-points) on 4 vCPUs (Intel Xeon), summing to 64 s.", "r²SCAN+SOC single point with band energies (4 atoms, 108 k-points, with a search for the band edges): 47 s on 16 vCPUs (AMD EPYC).", "Together these used 18 vCPU-minutes."]}}